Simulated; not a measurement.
{"formula": "ScFe2SiC", "space_group": "Cmcm", "property": "magnetic ground state among collinear orders", "method": {"name": "r²SCAN", "program": "dft", "known_error": "On metals of V to Ni other than oxides and halides in our tests, it told rightly whether a magnet has a net moment or is an antiferromagnet in 82 of 96, made strong magnets' net moments 14% too large on average, and gave moments to 13 of 22 that have no magnetic order. Its competing phases and elements may have used any of our builds. Put on one zero, their energies agreed within 0.13 meV per atom in nine of ten, but about one magnetic run in fifty ended in another state."}, "notes": ["The moments are spins alone, and a site's is that within a sphere whose radius is about 0.4 of its atom's shortest bond.", "r²SCAN puts the magnetic metals Cr, Fe and Co too low in energy beside many of their compounds, so one that has been made can seem unstable, most of all where that element is among its competing phases.", "Plain r²SCAN's moments in the antiferromagnetic metals that we tested were about right where the measured ones are large, but 1 to 2 μB too high where those are about 2 μB or less. Plain r²SCAN also gives moments, small or large, to many metals that have no magnetic order."], "caution": "Some of these results are doubtful; see the notes after them.", "structure": {"cell": {"a": 3.384, "b": 10.633, "c": 6.897}, "sites": [["Sc", "4c", 0, 0.464, 0.25], ["Fe", "8f", 0, 0.1635, 0.0526], ["Si", "4c", 0, 0.7382, 0.25], ["C", "4a", 0, 0, 0]], "relaxed_in": "r²SCAN", "starting_structure": "a calculated one, made by putting other elements into a structure from the Materials Project or the Crystallography Open Database and relaxing it with the learned potential PET-OMat"}, "values": {"magnetic_order": "antiferromagnetic", "kind_of_order_is_decided_in_this_method": true, "net_moment_μB_per_formula_unit": 0.0, "site_moments_μB": {"Fe": [1.62, -1.62], "Si": [0.08, -0.08]}, "list_of_orders": [{"order": "the ground state's order (spins opposed in none of the Fe–Fe pairs at 2.58 Å, none at 2.70 Å and all at 3.50 Å)", "energy_meV_per_magnetic_atom": -69}, {"order": "spins opposed in none of the Fe–Fe pairs at 2.58 Å, all at 2.70 Å and all at 3.50 Å", "energy_meV_per_magnetic_atom": -37}, {"order": "spins opposed in none of the Fe–Fe pairs at 2.58 Å, all at 2.70 Å and none at 3.50 Å (1.1 μB on Fe)", "energy_meV_per_magnetic_atom": -5.0}, {"order": "spins opposed in all of the Fe–Fe pairs at 2.58 Å, none at 2.70 Å and all at 3.50 Å (1.3 μB on Fe)", "energy_meV_per_magnetic_atom": -4.3}, {"order": "parallel spins (1.0 μB on Fe)", "energy_meV_per_magnetic_atom": 0}]}, "ground_state": {"method": "r²SCAN", "program": "dft", "energy_above_hull_meV_per_atom": 6}, "notes_on_the_results": {"notes": ["By their coarse meshes of k-points, the list's energies can be several meV off.", "Spins are parallel out to 3.38 Å, and opposed in all of the Fe–Fe pairs at 3.55 Å and in none at 4.17 Å. The spins form (010) layers 1.8 to 3.5 Å apart, two up and two down.", "This is the lowest state found from 20 collinear starts. The list's distances and energies, per Fe, are from rougher runs with fewer k-points, on the structure relaxed from parallel spins. With the two compared states relaxed and with the full k-points, this state lies 81 meV per Fe below parallel spins. The list leaves out further states, from −0.4 up."]}}